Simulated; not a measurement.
{"formula": "C14H15ClN2O2S", "space_group": "P-1", "property": "refractive index and optical absorption", "method": {"name": "r²SCAN+rVV10 by independent particles, moved to HSE06's gap, without excitons, local fields, phonons or spin–orbit coupling", "program": "dft", "known_error": "In our tests on three crystals of molecules or rare-gas atoms the refractive index was 6 to 9% too high, partly because their relaxed cells are denser than the measured ones."}, "notes": ["Local fields, which are strong in a molecule or a molecular ion, would lower the index most along its bonds, and can halve the birefringence, though they hardly changed a carbonate's.", "The onsets rest on HSE06's gap, which is too narrow in such crystals, and leave out excitons, which lower a real edge and so take back much of that error, or reverse it. In our two tests, that gap lay 0.3 and 0.4 eV above the measured edge of absorption.", "Coordinates of k are in the reciprocal axes of the conventional cell.", "The remaining notes are on the crystal's structure and ground state.", "In a crystal of molecules, the gap in r²SCAN+rVV10 was typically 35 to 45% narrower than by G₀W₀ in our tests."], "structure": {"cell": {"a": 7.22, "b": 9.216, "c": 11.935, "alpha": 72.55, "beta": 88.58, "gamma": 69.84}, "sites": [["C", "2i", -0.0013, 0.2747, 0.3287], ["C", "2i", 0.0048, 0.8866, 0.1481], ["C", "2i", 0.1164, 0.9827, 0.1682], ["C", "2i", 0.1222, 0.1894, 0.2482], ["C", "2i", 0.1296, 0.7243, 0.1366], ["C", "2i", 0.1513, 0.6174, 0.3617], ["C", "2i", 0.1828, 0.3042, 0.9127], ["C", "2i", 0.1945, 0.0744, 0.8502], ["C", "2i", 0.2215, 0.5978, 0.2554], ["C", "2i", 0.2361, 0.4993, 0.4685], ["C", "2i", 0.34, 0.9268, 0.8295], ["C", "2i", 0.3792, 0.4565, 0.2578], ["C", "2i", 0.392, 0.3601, 0.4681], ["C", "2i", 0.4652, 0.3373, 0.3636], ["H", "2i", -0.0187, 0.1867, 0.4094], ["H", "2i", 0.0297, 0.7266, 0.3621], ["H", "2i", 0.0716, 0.348, 0.3529], ["H", "2i", 0.0833, 0.5782, 0.0385], ["H", "2i", 0.1475, 0.6452, 0.7152], ["H", "2i", 0.1389, 0.2744, 0.1656], ["H", "2i", 0.1825, 0.5148, 0.5511], ["H", "2i", 0.2511, 0.7367, 0.0823], ["H", "2i", 0.2696, 0.109, 0.2898], ["H", "2i", 0.2989, 0.8205, 0.867], ["H", "2i", 0.3437, 0.9467, 0.7346], ["H", "2i", 0.4281, 0.1508, 0.8661], ["H", "2i", 0.436, 0.4394, 0.176], ["H", "2i", 0.4116, 0.7717, 0.6344], ["H", "2i", 0.4877, 0.9035, 0.8661], ["O", "2i", 0.0192, 0.0924, 0.2213], ["O", "2i", 0.2878, 0.9608, 0.1433], ["N", "2i", 0.009, 0.6671, 0.0752], ["N", "2i", 0.2789, 0.18, 0.8688], ["S", "2i", 0.3078, 0.4078, 0.9525], ["Cl", "2i", 0.4972, 0.2114, 0.6012]], "relaxed_in": "r²SCAN+rVV10", "starting_structure": "a measured one from the Crystallography Open Database"}, "values": {"refractive_index_at_long_wavelengths": 1.77, "electronic_permittivity": 3.15, "refractive_index_at_589_nm": 1.83, "refractive_index_at_589_nm_by_polarisation": {"at 42° from c": 1.75, "at 42° from b": 1.83, "at 23° from a": 1.91}, "birefringence_at_long_wavelengths": 0.116, "birefringence_at_589_nm": 0.16, "abbe_number": 17, "onset_of_direct_absorption_at_1_per_μm_eV": 3.86, "onset_above_band_gap_eV": 0.09, "onset_of_direct_absorption_at_10_per_μm_eV": 3.87, "direct_absorption_at_589_nm_per_μm": 0, "efficiency_of_an_ideal_solar_cell_0.5_μm_thick_by_direct_absorption_percent": 0.1}, "ground_state": {"method": "r²SCAN+rVV10", "program": "dft", "energy_above_hull_meV_per_atom": 210, "magnetic_order": "none"}, "notes_on_the_results": {"notes": ["Every transition is moved up by 0.78 eV, which makes the least direct gap 3.86 eV, as in HSE06. The band gap in HSE06 is 3.78 eV, and without phonons nothing is absorbed between the two.", "The transition across r²SCAN+rVV10's least direct gap, at a point near k = (0.21, 0.21, 0.03), is weak: its Kane energy 2|p|²/m is 0.71 eV, as a mean over polarisations. The first transition at that point whose mean Kane energy is 1 eV or more lies 1.71 eV higher. But absorption is strong just above that gap, so the transition across the least direct gap doesn't describe the edge.", "Some polarisation reaches 1 per μm at 3.86 eV, and at 4.26 eV all of them do, a spread of 0.40 eV. The first polarisation lies at 31° from a and the last at 31° from c, 84° apart.", "Up to 11 eV, the mean ε₂, smoothed by 0.1 eV, has peaks of 3.3 at 4.0 eV, 4.4 at 6.1 eV and 1.3 at 7.7 eV.", "The remaining notes are on the crystal's structure and ground state.", "Its volume ends 6% smaller than in the measured structure from which it began. The calculation leaves out thermal and zero-point expansion."]}, "run_times": {"this_property": ["HSE06 single point with band energies (70 atoms, 12 k-points, bands at 7 k-points): 66 s on 32 vCPUs (Intel Xeon).", "r²SCAN+rVV10 single point with independent-particle optics (70 atoms, 24 k-points, 276 bands, k·p interpolation between the k-points): 1.7 min on 16 vCPUs (Intel Xeon).", "r²SCAN+rVV10 single point with independent-particle optics (70 atoms, 24 k-points, 1 k-point for the optics, 98 empty bands): 49 s on 16 vCPUs (Intel Xeon).", "Together these used 75 vCPU-minutes."]}}